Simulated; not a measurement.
{"formula": "CoO", "space_group": "Fm-3m", "property": "sound speeds, the Debye temperature, and rough estimates of the thermal conductivity", "method": {"name": "Christoffel's equation for sound, starting from the crystal as relaxed in r²SCAN+D4", "program": "dft", "run_in": "r²SCAN+D4", "by_quantity": ["Debye temperature, longitudinal speed of sound, transverse speed of sound: r²SCAN+D4, from the elastic constants"], "in_general": "The elastic constants, from strained cells in the ground state's own method, give the speeds and the Debye temperature. Cahill's model gives the conductivity of a glass, and Slack's formula a rough one for the crystal, with no scattering calculated and the anharmonicity guessed from Poisson's ratio. In our test on 51 measured crystals, with r²SCAN's elastic constants, Slack's was typically off by a factor of 2.6, either way. The ground state's own program gives the stresses. Our own scripts fit the elastic constants to them, and apply the published formulas."}, "structure": {"cell": {"a": 4.222}, "sites": [["Co", "4a", 0, 0, 0], ["O", "4b", 0.5, 0.5, 0.5]], "relaxed_in": "r²SCAN+D4", "starting_structure": "a measured one from the Crystallography Open Database"}, "values": {"longitudinal_sound_speed_of_a_polycrystal_in_km/s": 6.68, "shear_sound_speed_of_a_polycrystal_in_km/s": 3.25, "Debye_mean_of_the_sound_speeds_in_km/s": 3.65, "highest_sound_speed_in_any_direction_in_km/s": 6.79, "lowest_sound_speed_in_any_direction_in_km/s": 3.14, "acoustic_impedance_of_a_polycrystal_in_MRayl": 44.2, "Debye_temperature_from_the_elastic_constants_in_K": 514, "least_lattice_thermal_conductivity_at_300_K_by_Cahill's_model_in_W/(m_K)": 1.32, "lattice_thermal_conductivity_at_300_K_by_Slack's_formula_in_W/(m_K)": 15.5}, "notes_on_the_results": {"notes": ["Sound, from the elastic constants by the DFT code's r²SCAN+D4: in a polycrystal 6.68 km/s lengthwise and 3.25 in shear, from a bulk modulus of 202 GPa, a shear modulus of 69.7 GPa and a density of 6.62 g/cm³. Its acoustic impedance is 44.2 MRayl.", "The three waves' speeds in km/s are 6.79, 3.14 and 3.14 along a. Over all directions they range from 3.14 to 6.79.", "Debye temperature: 514 K, from a mean speed of 3.65 km/s, which is over the single crystal's directions and weights the slowest waves most.", "Cahill's model gives 1.32 W/(m K) at 300 K for the conductivity that its lattice would have as a glass, which is roughly the least that it could have.", "Slack's formula gives 16 W/(m K) at 300 K, for 2 atoms in the primitive cell and a Grüneisen parameter of 2.09, which is only guessed from Poisson's ratio, 0.35. No scattering of phonons was calculated.", "A scan of these strained cells with the program dftd4 found no sharp step in D4."]}, "run_times": {"this_calculation": ["r²SCAN+D4 relaxation in a fixed cell for the elastic constants, with its SCF unconverged, 5 runs (4 atoms, 1,372 k-points, spin-polarised): 10 to 62 s each on 16 vCPUs (Intel Xeon), summing to 3.5 min.", "r²SCAN+D4 relaxation in a fixed cell for the elastic constants, 5 runs (4 atoms, 1,372 k-points, spin-polarised, 1 step): 19 to 51 s each on 16 vCPUs (Intel Xeon), summing to 2.6 min.", "dftd4, D4 dispersion coefficients under strain (4 atoms): 1 s on 4 vCPUs (AMD EPYC).", "Together these used 98 vCPU-minutes."]}}